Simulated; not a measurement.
{"capacitor": "A film of polar (Pca2₁) HfO₂ (111), 6 cation planes thick, at the polar bulk's lattice, between Ru(0001) electrodes, with 1/2 F added for each outermost cation at the top face", "model": "It's a periodic stack at 0 K, which starts as one domain with abrupt, coherent interfaces, though the search may move their outermost anions. One slab of the electrode joins the film's top to the next image's bottom, which shorts the capacitor. The cell's area is 44.9 Å², each plane has 4 of the film's cations, and the electrodes are strained onto it. Unless a change is named, the film starts stoichiometric, with each face ending in a whole plane of O, one for each outermost cation. Its polar axis is at about 55° to its normal. Polarisation is counted from the cubic fluorite's, with every O kept between its two planes of cations.", "method": "Plane-wave PAW DFT in VASP 6.6.1 at 520 eV, with 4 irreducible k-points, Gaussian smearing of 0.15 eV and no spin. For each face the learned potential PET-MAD proposed structures, from a basin-hopping search of the registry and the outermost atoms' places, at one orientation of the electrode. Where it found several low ones, they were ranked by three DFT steps each, in a film of 4 cation planes whose middle was held as in the bulk. The whole stack's atoms and its third cell vector were then relaxed in r²SCAN+rVV10, with PET-MAD proposing the steps. Every other method is a single point on that structure. A barrier is the distance from the Fermi level to the film's band edge, extrapolated to its outermost cations along the straight line of the electrostatic potential at its middle's atoms, whose slope is the field. In a polar (001) fluorite that line is fitted with a tail from each face, which falls to 31% a plane, so its field is the one that the middle would have without the faces' distortions. r²SCAN+rVV10's edges are those of a crystal that repeats the film's middle, on a Γ-centred mesh and without spin–orbit coupling. Each other method's edges are those, moved by its difference from r²SCAN+rVV10 in the bulk. r²SCAN+rVV10, PBEsol, LDA and RPBE, whose gaps are too small, are each self-consistent in the whole stack, as is TASK, whose gap is wider. The values with HSE06's edges keep r²SCAN+rVV10's potential and Fermi level in the stack. The polarisation is the Berry phase of the crystal that repeats the middle, and the displacement field adds the electrons' response to the film's field, by PBEsol's optical permittivity. A layer's offset is null where it lacks a fifth or more of the bulk's anions. A contact is a pair within 1.2 times the sum of its covalent radii, and isn't a bond where anions lie between two metals.", "known_errors": "These ideal interfaces miss our marks against measured ones, which are rough, oxidised and full of defects. Our 52 barriers with HSE06's edges are a mean of 0.6 eV (28%) off, counting three that we couldn't calculate as wholly wrong, and their changes between electrodes 0.47 eV (94%), with 71% of signs right. In GaN the Fermi level always came out too near the valence band, by up to 1.2 eV. In our own tests, HSE06 in the whole stack differed from its edges alone by a mean of 0.15 eV, and by up to 0.7 (25%). An electrode twice as thick moved two stacks' barriers by up to 0.07 eV (3%), and Quantum ESPRESSO matched VASP's PBEsol barriers to a mean of 0.01 eV (under 1%). The barriers' changes on switching also miss our mark. Eight are a mean of 0.7 eV (130%) from measured ones, which is worse than guessing no change. SrRuO₃'s screening length on BaTiO₃ is 2.1 and 3.4 times two measured ones. An electrode twice as thick moved two stacks' changes by 0.05 eV (14 and 10%). The four built-in voltages that we checked against measurements were a mean of 1.3 V (about 190%) off, and two had the wrong sign. These energies have no measured values to be checked against. Faces of nearly the same energy can have very different barriers, and the search can miss a lower one. Between HfO₂, Hf₀.₅Zr₀.₅O₂ and ZrO₂ on one electrode, beyond the usual shift between those films, 30% of the barriers differed by over 0.25 eV (14% of their mean), and the worst by 2.5 eV, which can reverse the change on switching. So such a difference may come from the face that was found, and not from the film or electrode.", "the_film's_bulk": {"lattice": "stress-free", "atoms_in_its_cell": 12, "that_cell's_r²SCAN+rVV10_edges_A": [5.221, 5.012, 5.035], "angles_deg": [90.0, 90.0, 90.0], "gaps_eV": {"r²SCAN+rVV10": 4.95, "PBEsol": 4.36, "LDA": 4.28, "RPBE": 4.54, "TASK": 5.82, "HSE06": 6.12}, "the_polar_phase's_r²SCAN+rVV10_polarisation_across_the_film_uC_per_cm2": 32.0, "its_PBEsol_optical_permittivity": 5.09}, "the_electrodes": {"crystal": "hcp Ru", "face": "Ru(0001)", "r²SCAN+rVV10_bulk_a_b_c_A": [2.699, 2.699, 4.255], "principal_strains_to_fit_the_film_percent": [2.1, -0.5], "atomic_planes": 6, "atoms_in_its_first_plane": {"Ru": 7}}, "on_switching": {"about": "Each polarity has its own lowest interfaces, so these include any change in their bonding or registry, which a real electrode may not follow. The effective screening length is ε₀ times the barrier's change over the displacement field's, and is negative where that bonding outweighs the imperfect screening.", "the_bottom_electrode": {"electron_barrier_with_the_polarisation_pointing_away_less_towards_it_eV": {"the_methods_agree_in_sign": "yes", "PBEsol_on_a_finer_k-mesh": -0.15}}, "the_top_electrode": {"electron_barrier_with_the_polarisation_pointing_away_less_towards_it_eV": {"the_methods_agree_in_sign": "yes", "PBEsol_on_a_finer_k-mesh": 0.29}}, "built-in_voltage_as_the_top's_electron_barrier_less_the_bottom's_interpolated_to_no_displacement_field_V": {"the_methods_agree_in_sign": "yes"}, "mean_of_the_two_electron_barriers_upwards_less_downwards_eV": {"r²SCAN+rVV10": -0.25, "PBEsol": -0.24, "LDA": -0.24, "RPBE": -0.24, "TASK": -0.27, "the_methods_agree_in_sign": "yes"}, "energy_polarised_upwards_less_downwards_J_per_m2": {"r²SCAN+rVV10": -0.39, "PBEsol": -0.31, "LDA": -0.34, "RPBE": -0.21, "the_methods_agree_in_sign": "yes", "PBEsol_on_a_finer_k-mesh": -0.29}, "r²SCAN+rVV10_voltage_on_the_top_electrode_that_would_make_both_equally_stable_to_first_order_V": 0.61}, "what_the_change_does": {"about": "These are against the same capacitor with no change. The changed face was searched afresh, so they include any change in its reconstruction or registry, which can outweigh a small change's own effect. The F comes from F₂ at 0 K, with no zero-point energy or correction of the molecule's binding.", "without_the_change": "It stays polar, with 108% of the bulk's polarisation across its middle.", "polarised_upwards": {"outcome": "It stays polar, with 110% of the bulk's polarisation across its middle.", "shift_of_the_top's_electron_barrier_eV": {"the_methods_agree_in_sign": "too close to tell"}, "energy_of_the_change_eV_for_each_atom_added": {"r²SCAN+rVV10": -3.93, "PBEsol": -3.39, "LDA": -3.71, "RPBE": -3.19, "the_methods_agree_in_sign": "yes", "PBEsol_on_a_finer_k-mesh": -3.37}}, "polarised_downwards": {"outcome": "It stays polar, with 92% of the bulk's polarisation across its middle.", "shift_of_the_top's_electron_barrier_eV": {"r²SCAN+rVV10": 0.47, "PBEsol": 0.46, "LDA": 0.44, "RPBE": 0.46, "TASK": 0.5, "the_methods_agree_in_sign": "yes"}, "energy_of_the_change_eV_for_each_atom_added": {"r²SCAN+rVV10": -3.38, "PBEsol": -2.96, "LDA": -3.24, "RPBE": -2.89, "the_methods_agree_in_sign": "yes", "PBEsol_on_a_finer_k-mesh": -2.96}}}, "polarised_upwards": {"outcome": "It stays polar, with 110% of the bulk's polarisation across its middle.", "between_the_outermost_cation_planes_A": 14.66, "barriers_at_the_bottom_and_top_eV": {"HSE06's edges on r²SCAN+rVV10's line-up": {"for_electrons": [2.61, 2.68], "for_holes": [3.57, 3.5]}, "r²SCAN+rVV10": {"for_electrons": [2.18, 2.26], "for_holes": [2.83, 2.75]}, "PBEsol": {"for_electrons": [1.89, 1.97], "for_holes": [2.53, 2.46]}, "LDA": {"for_electrons": [1.81, 1.88], "for_holes": [2.53, 2.47]}, "RPBE": {"for_electrons": [2.03, 2.11], "for_holes": [2.58, 2.5]}, "TASK": {"for_electrons": [2.69, 2.77], "for_holes": [3.2, 3.11]}, "PBEsol_on_a_finer_k-mesh": {"for_electrons": [1.9, 1.98], "for_holes": [2.53, 2.45]}}, "r²SCAN+rVV10_in_the_middle": {"upward_polarisation_of_its_structure_at_no_field_uC_per_cm2": 35.2, "upward_displacement_field_uC_per_cm2": 35.4, "strain_across_the_film_percent": -0.1}, "r²SCAN+rVV10_cation_planes_from_the_bottom": {"height_A": [0.0, 2.95, 5.89, 8.82, 11.75, 14.66], "cations'_offset_above_their_layer's_anions_A": [0.16, 0.19, 0.18, 0.18, 0.18, 0.2], "that_offset_in_the_bulk_A": [0.17, 0.17, 0.17, 0.17, 0.17, 0.17], "states_at_the_Fermi_level_per_eV_and_cation": [0.1, 0.005, 0.00024, 0.00011, 0.0022, 0.056], "nearest_phase_of_each_layer": ["polar upwards", "polar upwards", "polar upwards", "polar upwards", "polar upwards", "polar upwards, but distorted"], "cations'_mean_Bader_charge_e": [2.57, 2.66, 2.66, 2.66, 2.66, 2.62]}, "r²SCAN+rVV10_interfaces": {"bottom": {"outermost_cations_to_the_electrode's_first_plane_A": 2.9, "that_plane's_buckling_A": 0.14, "outermost_non-metals'_heights_beyond_those_cations_A": {"O": [0.73, 0.77, 0.85, 0.99]}, "contacts_from_the_film_to_the_electrode": [{"pair": "O–Ru", "per_nm2": 11.1, "shortest_and_mean_A": [1.98, 2.21]}, {"pair": "Hf–Ru", "per_nm2": 33.4, "shortest_and_mean_A": [2.98, 3.44]}], "Bader_charge_of_the_electrode's_nearer_half_e_per_nm2": 1.3, "outermost_non-metals'_mean_Bader_charges_e": {"O": -1.24}, "search": "Of 192 structures relaxed on PET-MAD, no other was distinct and low enough to try in DFT."}, "top": {"outermost_cations_to_the_electrode's_first_plane_A": 3.22, "that_plane's_buckling_A": 0.19, "outermost_non-metals'_heights_beyond_those_cations_A": {"F": [1.21, 1.29], "O": [-0.48, 0.77, 0.95, 0.96]}, "contacts_from_the_film_to_the_electrode": [{"pair": "F–Ru", "per_nm2": 4.5, "shortest_and_mean_A": [2.06, 2.09]}, {"pair": "O–Ru", "per_nm2": 6.7, "shortest_and_mean_A": [2.19, 2.3]}, {"pair": "Hf–Ru", "per_nm2": 24.5, "shortest_and_mean_A": [3.21, 3.58]}], "Bader_charge_of_the_electrode's_nearer_half_e_per_nm2": 1.56, "outermost_non-metals'_mean_Bader_charges_e": {"F": -0.75, "O": -1.28}, "search": "PET-MAD relaxed 192 structures, and DFT tried 4. In J/m² over the chosen one they had 0.00, 0.17, 0.17, 0.17 in r²SCAN+rVV10, roughly, and 0.00, 0.18, 0.18, 0.21 on PET-MAD."}}, "r²SCAN+rVV10_structure": {"formula": "O48Hf24F2Ru42", "cell_A": [[-3.471, 6.199, 0.0], [-7.237, 0.0, 0.0], [-3.393, -0.217, 31.212]], "only_these_atoms_are_printed": "those from 0.7 Å inside the outermost cations' planes to 3.7 Å outside", "atoms_x_y_z_A": "Ru -5.80 2.91 -2.96; Ru -7.83 4.66 -2.96; Ru -3.80 1.12 -2.94; Ru -6.32 0.34 -2.92; Ru -1.19 1.97 -2.89; Ru -3.28 3.79 -2.84; Ru -5.32 5.54 -2.82; O -7.83 4.45 -0.99; O -1.09 1.60 -0.85; O -5.62 1.08 -0.77; O -3.31 4.15 -0.73; O -5.48 5.30 -0.39; Hf -3.54 6.16 -0.11; Hf -5.17 3.17 -0.06; Hf -7.34 6.18 -0.02; Hf -8.92 3.21 0.19; O -3.51 1.98 0.52; O -4.99 5.48 14.14; O -8.62 3.64 14.17; Hf -6.64 4.17 14.42; Hf -1.04 1.30 14.64; Hf -3.20 4.33 14.70; Hf -4.76 1.36 14.86; O -6.51 0.19 15.43; O -2.80 1.65 15.60; O -4.99 3.40 15.61; F -7.35 5.42 15.87; F -7.38 2.68 15.95; Ru -2.99 1.56 17.78; Ru -5.03 3.35 17.80; Ru -5.76 0.57 17.82; Ru -2.50 4.20 17.91; Ru -4.47 5.95 17.91; Ru -7.12 5.10 17.94; Ru -7.69 2.44 17.97"}}, "polarised_downwards": {"outcome": "It stays polar, with 92% of the bulk's polarisation across its middle.", "between_the_outermost_cation_planes_A": 14.69, "barriers_at_the_bottom_and_top_eV": {"HSE06's edges on r²SCAN+rVV10's line-up": {"for_electrons": [2.79, 3.01], "for_holes": [3.32, 3.09]}, "r²SCAN+rVV10": {"for_electrons": [2.36, 2.59], "for_holes": [2.57, 2.35]}, "PBEsol": {"for_electrons": [2.06, 2.29], "for_holes": [2.3, 2.07]}, "LDA": {"for_electrons": [1.97, 2.2], "for_holes": [2.3, 2.07]}, "RPBE": {"for_electrons": [2.19, 2.42], "for_holes": [2.35, 2.11]}, "TASK": {"for_electrons": [2.88, 3.11], "for_holes": [2.93, 2.7]}, "PBEsol_on_a_finer_k-mesh": {"for_electrons": [2.05, 2.27], "for_holes": [2.31, 2.08]}}, "upward_field_in_the_film_MV_per_cm": {"r²SCAN+rVV10": 1.5, "PBEsol": 1.6, "LDA": 1.6, "RPBE": 1.6, "TASK": 1.6}, "r²SCAN+rVV10_in_the_middle": {"upward_polarisation_of_its_structure_at_no_field_uC_per_cm2": -29.3, "upward_displacement_field_uC_per_cm2": -28.6, "strain_across_the_film_percent": 0.1}, "r²SCAN+rVV10_cation_planes_from_the_bottom": {"height_A": [0.0, 2.92, 5.86, 8.79, 11.74, 14.69], "cations'_offset_above_their_layer's_anions_A": [-0.21, -0.16, -0.16, -0.16, -0.16, -0.32], "that_offset_in_the_bulk_A": [-0.17, -0.17, -0.17, -0.17, -0.17, -0.17], "states_at_the_Fermi_level_per_eV_and_cation": [0.12, 0.0055, 0.00029, 8.4e-05, 0.0011, 0.019], "nearest_phase_of_each_layer": ["polar downwards, but distorted", "polar downwards", "polar downwards", "polar downwards", "polar downwards", null], "cations'_mean_Bader_charge_e": [2.52, 2.66, 2.66, 2.66, 2.66, 2.64]}, "r²SCAN+rVV10_interfaces": {"bottom": {"outermost_cations_to_the_electrode's_first_plane_A": 2.82, "that_plane's_buckling_A": 0.16, "outermost_non-metals'_heights_beyond_those_cations_A": {"O": [-0.22, 0.64, 0.76, 0.8]}, "contacts_from_the_film_to_the_electrode": [{"pair": "O–Ru", "per_nm2": 6.7, "shortest_and_mean_A": [2.05, 2.09]}, {"pair": "Hf–Ru", "per_nm2": 31.2, "shortest_and_mean_A": [2.98, 3.36]}], "Bader_charge_of_the_electrode's_nearer_half_e_per_nm2": -0.66, "outermost_non-metals'_mean_Bader_charges_e": {"O": -1.27}, "search": "PET-MAD relaxed 192 structures, and DFT tried 4. In J/m² over the chosen one they had 0.00, 0.03, 0.13, 0.07 in r²SCAN+rVV10, roughly, and 0.00, 0.01, 0.10, 0.20 on PET-MAD."}, "top": {"outermost_cations_to_the_electrode's_first_plane_A": 3.49, "that_plane's_buckling_A": 0.23, "outermost_non-metals'_heights_beyond_those_cations_A": {"F": [0.54, 1.65], "O": [0.61, 1.09, 1.27, 2.02]}, "contacts_from_the_film_to_the_electrode": [{"pair": "O–Ru", "per_nm2": 11.1, "shortest_and_mean_A": [2.01, 2.17]}, {"pair": "F–Ru", "per_nm2": 2.2, "shortest_and_mean_A": [2.02, 2.02]}, {"pair": "Hf–Ru", "per_nm2": 13.4, "shortest_and_mean_A": [3.51, 3.7]}], "Bader_charge_of_the_electrode's_nearer_half_e_per_nm2": 3.39, "outermost_non-metals'_mean_Bader_charges_e": {"F": -0.75, "O": -1.2}, "search": "PET-MAD relaxed 192 structures, and DFT tried 4. In J/m² over the chosen one they had 0.03, 0.04, 0.04, 0.00 in r²SCAN+rVV10, roughly, and -0.01, -0.00, -0.00, 0.00 on PET-MAD."}}, "r²SCAN+rVV10_structure": {"formula": "O48Hf24F2Ru42", "cell_A": [[-3.471, 6.199, 0.0], [-7.237, 0.0, 0.0], [-3.344, 0.197, 31.43]], "only_these_atoms_are_printed": "those from 0.7 Å inside the outermost cations' planes to 3.7 Å outside", "atoms_x_y_z_A": "Ru -8.15 2.20 -2.88; Ru -6.08 0.44 -2.86; Ru -2.89 3.94 -2.84; Ru -5.49 3.04 -2.82; Ru -3.45 1.34 -2.81; Ru -7.59 4.87 -2.79; Ru -4.82 5.83 -2.72; O -5.72 2.82 -0.80; O -7.77 4.61 -0.76; O -4.20 6.08 -0.64; Hf -5.85 4.84 -0.09; Hf -9.66 4.90 -0.06; Hf -7.49 1.92 0.02; Hf -4.01 1.96 0.12; O -2.11 2.71 0.22; O -5.71 0.71 0.55; O -7.23 4.28 14.11; Hf -3.43 0.12 14.63; Hf -5.63 3.00 14.65; Hf -1.85 3.02 14.67; O -5.21 0.96 14.72; Hf -7.08 0.05 14.79; F -5.02 5.06 15.23; O -7.41 1.98 15.29; O -9.61 4.70 15.77; O -2.82 1.73 15.96; F -7.13 5.30 16.34; O -5.54 2.86 16.71; Ru -9.40 4.80 18.05; Ru -2.67 2.06 18.07; Ru -5.30 1.32 18.18; Ru -0.64 0.36 18.19; Ru -7.22 3.01 18.20; Ru -4.71 3.87 18.24; Ru -6.73 5.67 18.28"}}, "run_times": ["r²SCAN+rVV10 relaxation of the film's bulk crystal in VASP (12 atoms): 676 s on 32 vCPUs (AMD EPYC).", "r²SCAN+rVV10, PBEsol, LDA, RPBE, TASK band edges of the film's bulk crystal in VASP (12 atoms): 71 s on 32 vCPUs (AMD EPYC).", "HSE06 band edges of the film's bulk crystal in VASP (12 atoms): 1,942 s on 32 vCPUs (AMD EPYC).", "r²SCAN+rVV10 Berry phases and PBEsol optical permittivity of the film's bulk crystal in VASP (12 atoms): 841 s on 32 vCPUs (AMD EPYC).", "r²SCAN+rVV10 relaxation of an electrode's bulk crystal in VASP (2 atoms): 217 s on 16 vCPUs (AMD EPYC).", "r²SCAN+rVV10 relaxation and single points of a molecule in VASP (2 atoms): 257 s on 16 vCPUs (AMD EPYC).", "search for an interface's structure with the learned potential PET-MAD, 4 runs (78 to 80 atoms): 382 to 440 s each on 32 vCPUs (AMD EPYC, Intel Xeon).", "first relaxation of a capacitor with the learned potential PET-MAD, 15 runs (90 to 116 atoms): 12 to 22 s each on 8 vCPUs (AMD EPYC, Intel Xeon).", "r²SCAN+rVV10 relaxation of a capacitor in VASP, with steps from PET-MAD, 15 runs (90 to 116 atoms): 1,089 to 3,313 s each on 32 vCPUs (AMD EPYC, Intel Xeon).", "r²SCAN+rVV10 single point of a capacitor in VASP, with Bader charges by critic2, 3 runs (114 to 116 atoms): 700 to 1,281 s each on 32 vCPUs (AMD EPYC, Intel Xeon).", "PBEsol, LDA, RPBE single points of a capacitor in VASP, 3 runs (114 to 116 atoms): 890 to 1,536 s each on 32 vCPUs (AMD EPYC, Intel Xeon).", "PBEsol single point of a capacitor in VASP, 3 runs (114 to 116 atoms): 947 to 1,467 s each on 32 vCPUs (AMD EPYC, Intel Xeon).", "r²SCAN+rVV10 single point of a capacitor with spin in VASP, 3 runs (114 to 116 atoms): 2,025 to 2,853 s each on 32 vCPUs (AMD EPYC, Intel Xeon).", "TASK single point of a capacitor in VASP, 3 runs (114 to 116 atoms): 808 to 1,049 s each on 32 vCPUs (AMD EPYC, Intel Xeon).", "r²SCAN+rVV10 band edges and Berry phase of a crystal that repeats the film's middle in VASP, 3 runs (12 atoms): 70 to 93 s each on 32 vCPUs (AMD EPYC, Intel Xeon)."]}